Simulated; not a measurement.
{"formula": "Ca2Al2Sn2O9", "space_group": "Pbcn", "property": "point defect", "of": {"defect": "O vacancy", "site": ["O", "8d", 0.0146, 0.2279, 0.9259]}, "method": {"name": "DD-RSH-CAM supercell at one k-point, with the atoms held where r²SCAN left them after a search in PBEsol, and corrected for its size", "program": "VASP 6.6.1, with our DFT code for the band gap and the permittivities, and pydefect 0.10.1 for the correction", "known_error": "Seven anion vacancies' levels were 0.2 eV from measured ones on average."}, "notes": ["Charges from +2 to 0 were calculated, in a supercell of 120 atoms whose images lie 10.5 Å apart. There, at one mean-value k-point, away from Γ, VASP relaxed ten defect structures with PBEsol, and then, with r²SCAN, the best at each charge that the defect held. A relaxation stops, often at its first step in the second functional, once it is predicted to gain under 4 meV more in the first or 8 meV in the second, and that gain is counted. One that runs out of steps may have up to 50 meV left. The size correction (after Kumagai and Oba) uses a static permittivity of 9.0 to 9.9 by axis. Of three sites it is on the one that is lowest at a charge of +2, by 0.43 and 0.52 eV in PBEsol. Its other charges were started only there, and on another site its levels may differ. Of the five sites that O has, only three were calculated.", "VASP then ran DD-RSH-CAM on three of the defect's structures and on the perfect cell, with the atoms held. Those are the states that were stable in r²SCAN or might become so, and the hybrid hasn't tested any other charge. The valence-band top is the perfect cell's highest level, moved by r²SCAN's step from its k-point to the true top, and the gap of 6.7 eV is DD-RSH-CAM's by our DFT code. These values leave out spin–orbit coupling, which hardly changes the ground state's gap. DD-RSH-CAM's share of exact exchange falls from 100% at short range to 30% at long range, which is the inverse of the crystal's electronic permittivity, and is half way between at 0.3 Å.", "Only the nearest neighbours are listed, so longer bonds may be left out.", "In our tests on nine oxides of Zn, Cd or main-group metals, DD-RSH-CAM's gap was always wider than the measured one, by 0.7 eV on average. So this gap may be too wide, and levels may lie nearer one edge or both than is given.", "The remaining notes are on the crystal's structure and ground state.", "The gap in r²SCAN is typically 20 to 30% too narrow, by our tests."], "caution": "Some of these results are doubtful; see the notes after them.", "structure": {"cell": {"a": 8.995, "b": 5.5, "c": 14.914}, "sites": [["Ca", "8d", 0.0669, 0.1376, 0.1459], ["Al", "8d", 0.1568, 0.3093, 0.5286], ["Sn", "8d", 0.1554, 0.3661, 0.834], ["O", "4c", 0, 0.4732, 0.25], ["O", "8d", 0.0146, 0.2279, 0.9259], ["O", "8d", 0.1618, 0.3089, 0.4095], ["O", "8d", 0.1674, 0.0353, 0.7723], ["O", "8d", 0.2271, 0.4199, 0.0717]], "relaxed_in": "r²SCAN", "starting_structure": "a measured one from the Crystallography Open Database"}, "values": {"host_band_gap_eV": 6.65, "stable_charges": [2, 0], "further_charges_may_be_stable": true, "transition_levels": [{"charges": "+2/0", "above_valence_band_eV": 4.56, "below_conduction_band_eV": 2.1}]}, "ground_state": {"method": "r²SCAN", "program": "our DFT code", "energy_above_hull_meV_per_atom": 0, "magnetic_order": "none"}, "notes_on_the_results": {"notes": ["As the Fermi level rises through the gap, the defect's charge goes from +2 to 0. (+2/0) lies 4.56 eV above the valence-band top and 2.10 eV below the conduction-band bottom. It takes more than one electron at once, but there the charge +1 lies 0.05 eV higher, so near that a negative U isn't shown. No negative state was found to be stable in the gap.", "Counting from the valence-band top, the study from r²SCAN's energies, in HSE06's gap of 4.8 eV, has (+2/0) at 3.15 eV. That puts (+2/0) 1.69 eV below HSE06's conduction-band bottom.", "At a charge of +2, one Al atom nearby moves 1.1 Å away from the site, and then has 4 O at 1.73 to 1.88 Å. At a charge of 0, its nearest Al (at first 1.74 Å away) moves about 0.1 Å inwards, and its nearest Sn (at first 2.02 Å away) moves about 0.3 Å inwards.", "At a charge of +1, DD-RSH-CAM leaves a force of 1.2 eV/Å, net of any in the perfect cell, on an atom of a localised state that misses being stable by 0.05 eV, so that state might gain up to some tenths of an eV by relaxing.", "No run was made at a negative charge, since the search stops where PBEsol shows no level of the defect's own for more electrons, so such a state isn't ruled out."]}, "run_times": {"this_property": ["Our DFT code, r²SCAN DFPT permittivity and Born charges with their ground state (60 atoms, 12 k-points, further k-points of its own for the field's response): 5.0 min on 4 vCPUs (Intel Xeon Platinum 8488C).", "Our DFT code, RPA@r²SCAN dielectric matrix at one q-point with its ground state (60 atoms, 2 k-points, 3,078 empty bands, 100 eV screening cutoff): 4.1 min on 16 vCPUs (AMD EPYC).", "Our DFT code, DD-RSH-CAM single point (60 atoms, 8 k-points): 93 s on 32 vCPUs (AMD EPYC).", "Our DFT code, DD-RSH-CAM's screened stand-in single point with band energies (60 atoms, 8 k-points, bands at 1 k-point): 4.8 min on 32 vCPUs (Intel Xeon).", "Our DFT code, HSE06 single point with band energies (60 atoms, 8 k-points, bands at 1 k-point): 2.9 min on 32 vCPUs (Intel Xeon).", "Our DFT code, r²SCAN single point with band energies (60 atoms, 30 k-points, bands at 4 k-points): 17 s on 16 vCPUs (Intel Xeon).", "Our DFT code, r²SCAN DFPT Γ-point phonons, permittivity and Born charges with their ground state (60 atoms, 12 k-points, further k-points of its own for the field's response): 10 s on one H100 GPU.", "pydefect, finite-size charge corrections, 10 runs: 2 to 4 s each on 4 vCPUs (AMD EPYC), summing to 28 s.", "Its runs, timed or not, include those on the perfect crystal, and the semilocal search for the defect's structures."]}}